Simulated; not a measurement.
{"formula": "GaCl2", "space_group": "Pnna", "property": "band gap under pressure", "method": {"name": "r²SCAN+rVV10, from cells of slightly less and more volume with the shape and atoms relaxed, at 0 K", "program": "dft", "known_error": "In our tests of r²SCAN on nine mostly stiff crystals without moments, the gap's dE/d ln V was on average 1.0 eV from the measured one and its dE/dP 7 meV per GPa, though a soft crystal's error per GPa can be many times that."}, "notes": ["The remaining notes are on the crystal's structure and ground state.", "A real form can lie above another if it is made at high pressure or temperature. DFT can also misrank two forms, as r²SCAN puts rutile above anatase, and hcp Co above bcc.", "The gap of a halide in r²SCAN+rVV10 is typically 25 to 35% too narrow, by our tests."], "caution": "The crystal's structure or ground state is in some doubt; see the notes after the results.", "structure": {"cell": {"a": 7.139, "b": 9.377, "c": 9.414}, "sites": [["Ga", "4c", 0.25, 0, 0.1818], ["Ga", "4d", 0.6697, 0.25, 0.25], ["Cl", "8e", 0.0066, 0.046, 0.3155], ["Cl", "8e", 0.1643, 0.6814, 0.4489]], "relaxed_in": "r²SCAN+rVV10", "starting_structure": "a measured one from the Crystallography Open Database"}, "values": {"gap_slope_with_pressure_meV_per_GPa": -326, "gap_slope_with_log_volume_eV": 5.36, "least_direct_gap_slope_with_log_volume_eV": 5.46, "hydrostatic_bulk_modulus_GPa": 16.4}, "ground_state": {"method": "r²SCAN+rVV10", "program": "dft", "energy_above_hull_meV_per_atom": 30, "band_gap_eV": 3.86, "magnetic_order": "none"}, "notes_on_the_results": {"notes": ["With 2% less and more volume (steps of 0.02 in ln V), and the shape and atoms relaxed, the pressure changes by +0.36 and −0.30 GPa, which is a bulk modulus of 16.4 GPa. Each 1% of volume changes a by 0.21%, b by 0.43% and c by 0.37%.", "The r²SCAN+rVV10 gap changes by −108 meV when squeezed and by +106 meV when stretched, so dE/d ln V is 5.36 eV and dE/dP is −326.4 meV per GPa.", "The least direct gap changes by −109 meV when squeezed and by +109 meV when stretched, so its dE/d ln V is 5.46 eV and its dE/dP is −332.8 meV per GPa.", "The remaining notes are on the crystal's structure and ground state.", "Its volume ends 6% smaller than in the measured structure from which it began, which is beyond the usual error.", "The crystal lies 30 meV per atom above another structure of this formula, one built by analogy with a form of GaBrCl, in space group C2/m."]}, "run_times": {"this_property": ["r²SCAN+rVV10 relaxation in a fixed cell, 6 runs (24 atoms, 72 k-points): from 9 s (1 step) to 34 s (5 steps) on 16 vCPUs (AMD EPYC), summing to 2.4 min.", "r²SCAN+rVV10 single point with band energies, 3 runs (24 atoms, 16 k-points): from 14 s to 17 s (both of those: bands at 50 k-points) on 16 vCPUs (AMD EPYC), summing to 47 s.", "Together these used 51 vCPU-minutes."]}}